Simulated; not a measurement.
{"formula": "BaNiIrP2", "space_group": "I-4m2", "property": "Bader charges", "method": {"name": "r²SCAN, with Bader's analysis of the density", "program": "our DFT code", "known_error": "In our tests on over 100 crystals, our DFT code's and VASP's mean charges of an element differed by 0.01 e in the median, and by about 0.3 e at most, in perchlorates, where our DFT code's match a calculation with all the electrons."}, "notes": ["A Bader charge is not an oxidation state: in a salt it's usually smaller, and in an alloy it also counts how the atoms share the space.", "Our own script averages the atoms' charges, and gives any maximum of the density on a bond between two like atoms of a non-metal or metalloid to those atoms.", "Electrons between the atoms, as in an electride, count as an atom's unless the density has a maximum there.", "The values leave out spin–orbit coupling."], "values": {"mean_charges_e": {"Ba": 1.31, "Ni": 0.21, "Ir": -0.49, "P": -0.51}, "mean_basin_volumes_Å3": {"Ba": 25.5, "Ni": 11.9, "Ir": 19.6, "P": 19.7}}, "structure": {"cell": {"a": 3.927, "c": 12.517}, "sites": [["Ba", "2a", 0, 0, 0], ["Ni", "2c", 0, 0.5, 0.25], ["Ir", "2d", 0, 0.5, 0.75], ["P", "4e", 0, 0, 0.3462]], "relaxed_in": "r²SCAN", "starting_structure": "a calculated one from the Open Quantum Materials Database"}, "ground_state": {"method": "r²SCAN", "program": "our DFT code", "energy_above_hull_meV_per_atom": 51, "magnetic_order": "none"}, "run_times": {"this_property": ["Our DFT code, r²SCAN single point with Bader charges (5 atoms, 972 k-points): 21 s on 4 vCPUs (AMD EPYC)."]}}